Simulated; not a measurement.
{"material": "amorphous Mg₀.₉Lu₀.₁O₁.₀₅ on GaN", "family": "amorphous insulators on GaN and silicon carbide", "design": {"channel": "GaN", "host": "Mg", "guest": "Lu", "share": 0.1, "nitrogen": 0}, "what": "one cell of amorphous Mg₀.₉Lu₀.₁O₁.₀₅", "formula": "Lu6Mg56O65", "method": "Quenched from the melt with the learned potential PET-MAD, which also gave the vibrations, and relaxed with its cell in r²SCAN (our DFT code). The gap with vibrations is from one snapshot, so its difference from the gap at rest is noisy. A gap is at Γ. It passes over one filled level for every 20 anions, and up to as many empty ones that are spread over fewer than ten atoms. The optical permittivity is from r²SCAN in VASP.", "check_against_measurements": {"summary": "Barriers for holes were compared with 18 photoemission values from three groups, mostly of simple oxides on GaN. A change of insulator within one group's values was 0.63 eV off, against 1.03 eV for predicting no change, but among the metal oxides alone it was hardly better than predicting no change. Barriers for electrons failed the same check (1.6 eV off, no better than no change), and oxynitrides, the interface's own dipole and the other properties are unchecked.", "properties": {"barrier for holes": {"bar": "missed, with an error in a change of 0.63 eV, where 0.5 was allowed and predicting no change gives 1.03", "least_change_taken_as_resolved": "0.65 eV"}}, "failed": {"barrier for electrons": "an error in a change of 1.63 eV, against a bar of 0.50 and 1.60 for predicting no change"}}, "known_limit": "Against 12 measured cases on GaN and SiC, ten of this method's conduction edges were within about 0.8 eV, as often high as low. MgO's was about 3 eV too low, and that of an oxide of Al and Ti 1.5 eV too high. So a change in the barrier for electrons between insulators was no better than predicting none.", "caveats": ["By our own rule, a cell is partly crystallised if its cations' strongest Bragg peak is over half a perfect crystal's. Glassy ones have 0.15 to 0.4 of it, and some lie between.", "The hybrid's gaps of these glasses can miss those of real films by about 2 eV either way. Silica's is 9.9 eV against a measured 8.9 (Afanas'ev and Stesmans, 2000), and MgO's barriers on GaN are 2.3 eV for holes and 0.1 for electrons, against a measured 1.2 and 2.8 (Supardan and colleagues, 2019)."], "quench_ps": 14.1, "partly_crystallised": false, "density_g_cm3": 3.874, "optical_permittivity_zz": 3.067, "gap_ev": {"r2scan": 3.408, "hse06": 4.365, "dielectric_dependent_pbe0": 5.805, "dielectric_dependent_pbe0_with_vibrations": 5.445}, "cations": {"Lu": {"anions_around": 6.333, "median_bond_angstrom": 2.252}, "Mg": {"anions_around": 4.625, "median_bond_angstrom": 2.016}}, "largest_force_left_ev_angstrom": 0.02, "structure_from_learned_potential": {"lattice_angstrom": [[11.381, 0.0, 0.0], [0.0, 11.381, 0.0], [0.0, 0.0, 11.381]], "sites_fractional": [["Mg", 0.8382, 0.9075, 0.1108], ["O", 0.1214, 0.6123, 0.3771], ["Mg", 0.9221, 0.2527, 0.2705], ["O", 0.1986, 0.8161, 0.0259], ["Mg", 0.4563, 0.7647, 0.253], ["Mg", 0.7776, 0.4175, 0.6473], ["Mg", 0.0555, 0.9893, 0.2671], ["Mg", 0.0657, 0.4565, 0.0878], ["Mg", 0.8574, 0.8321, 0.4036], ["O", 0.2189, 0.8773, 0.5142], ["O", 0.0772, 0.1616, 0.2888], ["O", 0.7407, 0.5918, 0.1129], ["Mg", 0.4661, 0.6263, 0.8179], ["Lu", 0.567, 0.6565, 0.4737], ["O", 0.3108, 0.105, 0.4381], ["Mg", 0.8456, 0.1736, 0.5], ["O", 0.9607, 0.4341, 0.2525], ["Mg", 0.8686, 0.6579, 0.5745], ["O", 0.4293, 0.956, 0.9405], ["Mg", 0.3274, 0.6702, 0.0282], ["O", 0.5725, 0.1234, 0.4264], ["O", 0.8586, 0.2503, 0.0958], ["O", 0.7269, 0.2555, 0.5916], ["Mg", 0.6045, 0.641, 0.0198], ["O", 0.715, 0.2263, 0.8866], ["O", 0.2179, 0.6703, 0.6254], ["Lu", 0.5674, 0.3532, 0.8952], ["O", 0.647, 0.0099, 0.7596], ["O", 0.2026, 0.5531, 0.9716], ["O", 0.7996, 0.1545, 0.3353], ["O", 0.8688, 0.9144, 0.752], ["Mg", 0.3515, 0.3516, 0.4243], ["Mg", 0.8771, 0.2974, 0.9076], ["O", 0.5853, 0.1308, 0.164], ["Mg", 0.9608, 0.9597, 0.6128], ["O", 0.9797, 0.791, 0.5648], ["Lu", 0.3139, 0.9858, 0.1074], ["Mg", 0.1102, 0.762, 0.4563], ["O", 0.617, 0.7222, 0.8659], ["O", 0.6227, 0.4697, 0.759], ["O", 0.3329, 0.1611, 0.1644], ["O", 0.9229, 0.4715, 0.9769], ["Mg", 0.4953, 0.4703, 0.6269], ["O", 0.8181, 0.9847, 0.5116], ["Mg", 0.0953, 0.6868, 0.9808], ["Mg", 0.4436, 0.1231, 0.3027], ["O", 0.7236, 0.389, 0.2909], ["Mg", 0.7272, 0.9052, 0.6466], ["Mg", 0.8917, 0.7628, 0.823], ["O", 0.1232, 0.2921, 0.0591], ["Mg", 0.249, 0.5022, 0.5972], ["O", 0.1803, 0.05, 0.9726], ["Mg", 0.5994, 0.9561, 0.1623], ["O", 0.9028, 0.4975, 0.5218], ["Mg", 0.2254, 0.0092, 0.6188], ["Mg", 0.1982, 0.2576, 0.2104], ["Mg", 0.1572, 0.7624, 0.2035], ["Mg", 0.2429, 0.2143, 0.9595], ["O", 0.2106, 0.9216, 0.2488], ["O", 0.9749, 0.0028, 0.1193], ["O", 0.6145, 0.3627, 0.0813], ["O", 0.2055, 0.22, 0.7842], ["O", 0.3931, 0.9882, 0.659], ["Mg", 0.2792, 0.8842, 0.8759], ["Mg", 0.6597, 0.2335, 0.2772], ["O", 0.6431, 0.4805, 0.5155], ["O", 0.8376, 0.6188, 0.7409], ["Mg", 0.6995, 0.7109, 0.2332], ["Mg", 0.5992, 0.3055, 0.4844], ["O", 0.7102, 0.7486, 0.5734], ["O", 0.5, 0.6528, 0.6512], ["O", 0.0498, 0.6837, 0.8209], ["Mg", 0.7064, 0.0216, 0.3828], ["Mg", 0.9668, 0.5158, 0.7998], ["Mg", 0.4784, 0.0431, 0.7986], ["Mg", 0.1377, 0.178, 0.4548], ["Mg", 0.2835, 0.5634, 0.3275], ["Mg", 0.8027, 0.0318, 0.8612], ["O", 0.3911, 0.3038, 0.9718], ["O", 0.9185, 0.7961, 0.9922], ["O", 0.4964, 0.2112, 0.7761], ["O", 0.9834, 0.2697, 0.4807], ["Mg", 0.9711, 0.6338, 0.2865], ["O", 0.1999, 0.3404, 0.5316], ["O", 0.4372, 0.793, 0.4373], ["Lu", 0.0632, 0.3019, 0.669], ["Mg", 0.1, 0.0827, 0.8094], ["O", 0.1161, 0.4722, 0.716], ["Mg", 0.7826, 0.4963, 0.4022], ["Mg", 0.0586, 0.9228, 0.997], ["O", 0.4469, 0.2993, 0.5667], ["O", 0.4592, 0.5585, 0.9792], ["Mg", 0.7108, 0.1647, 0.049], ["Mg", 0.8846, 0.6291, 0.0401], ["O", 0.7161, 0.9848, 0.0126], ["O", 0.9045, 0.3588, 0.7513], ["O", 0.5731, 0.7905, 0.1063], ["O", 0.3599, 0.4678, 0.7553], ["O", 0.0087, 0.8212, 0.3157], ["O", 0.4452, 0.9478, 0.2481], ["O", 0.0369, 0.6371, 0.1311], ["O", 0.33, 0.7275, 0.8336], ["O", 0.3139, 0.6808, 0.2027], ["Mg", 0.32, 0.9292, 0.3833], ["Lu", 0.3644, 0.7865, 0.6135], ["Lu", 0.0588, 0.4315, 0.4161], ["O", 0.8151, 0.6647, 0.3601], ["Mg", 0.0067, 0.1582, 0.0536], ["O", 0.3785, 0.5213, 0.4742], ["Mg", 0.2078, 0.5978, 0.7932], ["O", 0.9519, 0.1284, 0.8874], ["O", 0.0738, 0.0947, 0.6109], ["O", 0.5602, 0.6237, 0.2877], ["O", 0.4893, 0.3147, 0.3026], ["O", 0.7383, 0.8898, 0.2666], ["Mg", 0.1024, 0.7774, 0.6894], ["Mg", 0.3297, 0.452, 0.9349], ["O", 0.2288, 0.3985, 0.3004], ["Mg", 0.4467, 0.1192, 0.5479], ["Mg", 0.796, 0.4169, 0.129], ["Mg", 0.575, 0.4585, 0.2362], ["Mg", 0.5892, 0.8733, 0.9407], ["Mg", 0.6704, 0.6433, 0.7231], ["Mg", 0.351, 0.2914, 0.7193], ["Mg", 0.6596, 0.1821, 0.7273], ["Mg", 0.4676, 0.2636, 0.1218], ["O", 0.1542, 0.9242, 0.7618]]}, "structure_after_r2scan": {"lattice_angstrom": [[11.427, -0.167, 0.135], [-0.167, 11.209, -0.063], [0.135, -0.063, 11.552]], "sites_fractional": [["Mg", 0.8306, 0.9147, 0.1112], ["O", 0.124, 0.6283, 0.3656], ["Mg", 0.9216, 0.2528, 0.2598], ["O", 0.1977, 0.8145, 0.0342], ["Mg", 0.4586, 0.7629, 0.2503], ["Mg", 0.7808, 0.4178, 0.6473], ["Mg", 0.0475, 0.9897, 0.271], ["Mg", 0.0632, 0.4552, 0.0876], ["Mg", 0.8305, 0.8264, 0.4058], ["O", 0.2244, 0.8691, 0.5142], ["O", 0.0732, 0.164, 0.3001], ["O", 0.7354, 0.5918, 0.1018], ["Mg", 0.4678, 0.6274, 0.815], ["Lu", 0.5699, 0.6501, 0.467], ["O", 0.3097, 0.1031, 0.4387], ["Mg", 0.8475, 0.1769, 0.4994], ["O", 0.9655, 0.433, 0.2599], ["Mg", 0.875, 0.6618, 0.5805], ["O", 0.4254, 0.9589, 0.9416], ["Mg", 0.3361, 0.6657, 0.0275], ["O", 0.5705, 0.1275, 0.4194], ["O", 0.8562, 0.2515, 0.0922], ["O", 0.7263, 0.2526, 0.5931], ["Mg", 0.606, 0.6445, 0.0097], ["O", 0.7156, 0.2272, 0.8842], ["O", 0.2364, 0.6664, 0.6408], ["Lu", 0.565, 0.3573, 0.8939], ["O", 0.6431, 0.0056, 0.7659], ["O", 0.203, 0.5458, 0.9775], ["O", 0.7975, 0.164, 0.3387], ["O", 0.8675, 0.9201, 0.7517], ["Mg", 0.3542, 0.3528, 0.4264], ["Mg", 0.876, 0.3012, 0.9035], ["O", 0.5803, 0.1306, 0.1643], ["Mg", 0.9581, 0.9594, 0.6099], ["O", 0.9897, 0.7912, 0.5743], ["Lu", 0.3088, 0.9788, 0.1108], ["Mg", 0.0983, 0.7817, 0.443], ["O", 0.6177, 0.7274, 0.8606], ["O", 0.6273, 0.4703, 0.7551], ["O", 0.3255, 0.1577, 0.1657], ["O", 0.9241, 0.4725, 0.976], ["Mg", 0.5016, 0.4688, 0.629], ["O", 0.814, 0.9879, 0.5125], ["Mg", 0.1008, 0.6807, 0.9827], ["Mg", 0.4384, 0.1256, 0.2998], ["O", 0.7192, 0.3932, 0.2822], ["Mg", 0.7271, 0.9064, 0.6504], ["Mg", 0.9003, 0.7701, 0.8236], ["O", 0.1224, 0.29, 0.0654], ["Mg", 0.2581, 0.4986, 0.6056], ["O", 0.1738, 0.0445, 0.9753], ["Mg", 0.5943, 0.9567, 0.1609], ["O", 0.9048, 0.5069, 0.5142], ["Mg", 0.2296, 0.007, 0.6159], ["Mg", 0.1954, 0.2584, 0.2146], ["Mg", 0.163, 0.7462, 0.2059], ["Mg", 0.2414, 0.2087, 0.9639], ["O", 0.2003, 0.913, 0.2557], ["O", 0.9709, 0.0086, 0.1253], ["O", 0.6158, 0.3558, 0.0753], ["O", 0.2094, 0.2153, 0.7885], ["O", 0.3996, 0.9891, 0.6518], ["Mg", 0.2769, 0.8789, 0.8813], ["Mg", 0.6554, 0.2332, 0.2779], ["O", 0.6464, 0.4774, 0.5136], ["O", 0.841, 0.6239, 0.7419], ["Mg", 0.6936, 0.7075, 0.2238], ["Mg", 0.604, 0.3021, 0.4893], ["O", 0.7217, 0.7512, 0.5628], ["O", 0.5078, 0.6572, 0.649], ["O", 0.0559, 0.6876, 0.8251], ["Mg", 0.7048, 0.0257, 0.3835], ["Mg", 0.9689, 0.5197, 0.7985], ["Mg", 0.4734, 0.0429, 0.7968], ["Mg", 0.1382, 0.1794, 0.4599], ["Mg", 0.2895, 0.5669, 0.3324], ["Mg", 0.8022, 0.0381, 0.8625], ["O", 0.3902, 0.2994, 0.9734], ["O", 0.914, 0.8012, 0.9934], ["O", 0.4979, 0.2133, 0.7764], ["O", 0.9878, 0.2743, 0.4985], ["Mg", 0.9646, 0.6361, 0.2878], ["O", 0.2048, 0.3404, 0.5374], ["O", 0.4449, 0.7927, 0.4315], ["Lu", 0.0656, 0.2964, 0.6764], ["Mg", 0.1028, 0.0731, 0.8123], ["O", 0.1206, 0.4702, 0.7237], ["Mg", 0.7845, 0.4929, 0.3982], ["Mg", 0.0569, 0.9157, 0.015], ["O", 0.4489, 0.298, 0.5662], ["O", 0.4657, 0.5492, 0.9727], ["Mg", 0.7023, 0.1729, 0.0463], ["Mg", 0.8843, 0.6322, 0.0387], ["O", 0.7147, 0.99, 0.013], ["O", 0.9038, 0.3617, 0.7484], ["O", 0.5692, 0.7899, 0.1016], ["O", 0.3661, 0.4643, 0.7567], ["O", 0.985, 0.8304, 0.3268], ["O", 0.4377, 0.9459, 0.2447], ["O", 0.0308, 0.6399, 0.1315], ["O", 0.3342, 0.7207, 0.8552], ["O", 0.319, 0.6755, 0.1988], ["Mg", 0.3181, 0.926, 0.3801], ["Lu", 0.3737, 0.7894, 0.6041], ["Lu", 0.0611, 0.4341, 0.4192], ["O", 0.8017, 0.6597, 0.346], ["Mg", 0.0022, 0.1589, 0.0449], ["O", 0.3858, 0.5251, 0.4764], ["Mg", 0.213, 0.5978, 0.7993], ["O", 0.9548, 0.1364, 0.8813], ["O", 0.0792, 0.0891, 0.6112], ["O", 0.5543, 0.6205, 0.2837], ["O", 0.4816, 0.3141, 0.296], ["O", 0.7266, 0.8916, 0.266], ["Mg", 0.1151, 0.7738, 0.6842], ["Mg", 0.3285, 0.4461, 0.9324], ["O", 0.2297, 0.3992, 0.3101], ["Mg", 0.4463, 0.1186, 0.5407], ["Mg", 0.7876, 0.4167, 0.121], ["Mg", 0.5724, 0.4564, 0.2299], ["Mg", 0.5881, 0.8811, 0.9347], ["Mg", 0.6743, 0.6457, 0.7209], ["Mg", 0.3542, 0.2863, 0.7194], ["Mg", 0.6598, 0.1809, 0.73], ["Mg", 0.464, 0.2597, 0.1196], ["O", 0.1698, 0.921, 0.7594]]}, "run_times": ["r²SCAN and HSE06 on the channel's crystal in our DFT code (4 atoms): 11 s on 16 vCPUs (Intel Xeon).", "melt, quench and vibrations of the glass with PET-MAD, 6 runs (127 atoms): 2,328 to 3,418 s each on 4 vCPUs (AMD EPYC).", "r²SCAN relaxation of the glass in our DFT code, 6 runs (127 atoms): 102 to 256 s each on 16 vCPUs (AMD EPYC, Intel Xeon).", "levels of the glass in our DFT code, once with HSE06 and twice with dielectric-dependent PBE0, 6 runs (127 atoms): 384 to 1,057 s each on 16 vCPUs (AMD EPYC, Intel Xeon).", "melt and quench of the insulator on the channel with PET-MAD, 10 runs (308 atoms): 1,172 to 2,961 s each on 16 vCPUs (AMD EPYC).", "r²SCAN relaxation of the stack in our DFT code, 10 runs (398 atoms): 332 to 624 s each on 16 vCPUs (AMD EPYC, Intel Xeon)."]}